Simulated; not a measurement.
{"formula": "CoSbSe", "space_group": "P2_13", "property": "Mössbauer parameters", "of": {"nucleus": "121Sb"}, "method": {"name": "r²SCAN", "program": "dft", "known_error": "In our tests its isomer shifts missed 16 measured ones by 0.5 mm/s on average, and its quadrupole couplings missed 83 measured ones of various elements, three of them Sb's, by 10% in the median."}, "notes": ["The parameters are for atoms at rest. Velocities are for the γ ray of 37.13 keV. The coupling is eQVzz, for the ground level's tabulated quadrupole moment Q of −543 mb (Stone, IAEA, INDC(NDS)-0833, 2021).", "The isomer shift is against InSb, from the density at the nucleus by a straight line that is fitted to the measured shifts of 16 sites. In our tests that line put InSb itself at +0.47 mm/s, and not at zero. How well it ranks similar crystals hasn't been tested.", "Spin–orbit coupling is left out, which can move the gradients at and beside Sb. In our tests it moved some heavy elements' by next to nothing, and Bi's in Bi₂Se₃ by over half."], "caution": "The crystal's structure or ground state is in some doubt; see the notes after the results.", "structure": {"cell": {"a": 6.006}, "sites": [["Co", "4a", 0.2583, 0.2583, 0.2583], ["Sb", "4a", 0.6218, 0.6218, 0.6218], ["Se", "4a", 0.8751, 0.8751, 0.8751]], "relaxed_in": "r²SCAN", "starting_structure": "a calculated one from the Alexandria database"}, "values": {"sites": {"Sb": {"isomer_shift_mm_per_s": -0.91, "quadrupole_coupling_mm_per_s": -17.06, "Vzz_1e21_V_per_m2": 38.9, "asymmetry": 0, "Vzz_axis": "along ⟨111⟩ (towards a neighbouring Se)"}}}, "ground_state": {"method": "r²SCAN", "program": "dft", "energy_above_hull_meV_per_atom": 26, "magnetic_order": "none"}, "notes_on_the_results": {"notes": ["By Löwdin's projections, Sb's valence shell holds 1.72 s and 3.15 p electrons, of which the p orbital along the axis of Vzz holds 0.80 electrons, and the two across it 1.17 each on average. These counts move charge from anions to cations, so they compare only between sites with like neighbours, and to about 0.03 electron. In our tests such counts followed large changes of a gradient, but not always those of about 10%. In a few test crystals an s electron was worth about −19 mm/s of shift, and a p electron +1.", "The remaining notes are on the crystal's structure and ground state.", "The crystal lies 26 meV per atom above another structure of this formula, one built by analogy with a form of CoSbS, in space group Pmn2_1.", "Without spin–orbit coupling, a narrow gap in r²SCAN of a compound of Sb, Te, Hg or Tl can be too wide as well as too narrow."]}, "run_times": {"this_property": ["r²SCAN single point with electric field gradients (12 atoms, 250 k-points): 15 s on 4 vCPUs (Intel Xeon).", "r²SCAN single point (12 atoms, 250 k-points): 25 s on 4 vCPUs (Intel Xeon).", "Together these used 2.7 vCPU-minutes."]}}